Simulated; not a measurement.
{"material": "amorphous SiO₂/largely crystalline HfO₂ with an oxide layer of 50% Sc and 50% Ta, at 10.9×10¹⁴ cations/cm²", "family": "thinner and thicker dipole layers between amorphous silica and largely crystalline hafnia", "design": {"dopant": "Ta", "codopant": "Sc", "share": 50, "cations": 12}, "added_cations_1e14_per_cm2": {"Sc": 5.44, "Ta": 5.44}, "method": "Learned potentials made this structure. NEP89 quenched the two films, and PET-MAD relaxed them, and then, with every mass set to 25 u, melted the middle of the stack at 5000 K, held it at 3200 K for 4.5 ps, cooled it to 1400 K in 9 ps and then to 100 K, and relaxed it. r²SCAN at 500 eV (PAW, Γ point, dipole correction) then relaxed it for up to 12 steps, towards 0.12 eV/Å. Atoms tagged 0 stayed where the potentials put them, and those tagged 2 moved as one body. The undoped stacks' and crystalline oxides' values were calculated beforehand in the DFT code, with the same PAW files. A threshold shift is the vacuum step of a blank, which is the same stack with a layer of HfO₂, less this stack's. The blank's layer has as many cations as this one. What HSE06 adds to the blank is taken from a blank with eight. No cell was tested for whether bonds still join the silica to the hafnia.", "check_against_measurements": "At this dose the method failed its check. With La, Al and Y, mean shifts from the blank were 0.37 V off, where predicting no shift gives 0.29, though the three came out in the measured order. From the stack with no layer, which wasn't the check's zero, they were 0.20 V off. The measured values were interpolated or scaled from other doses, and the other elements and quantities are unchecked at this one. Measured with Sc alone, in other stacks: −0.05 V for a whole film of its oxide, with fixed charge taken out (Adachi et al., ECS Transactions 11(4), 157, 2007). Measured with Ta alone, in other stacks: about +0.1 V from a cap of unknown dose (Sato et al., VLSI Symposium 2008).", "limits": "There is no silicon channel, gate metal or fixed charge, and the layer was put at the interface by hand. The potentials have no explicit long-range electrostatics. PET-MAD's energies favour large dipoles more than r²SCAN's do, so it probably exaggerates differences between layers. The slab's free faces can set its gap. The melt's height is fixed by an assumed volume for each oxide, which the added thickness mostly repeats.", "note": "This is one small glass. Its step scatters from glass to glass by 0.6 to 1.2 V, depending on the layer, so only the mean of many is a prediction. A state's shares are as the DFT code divides it among the atoms, and another division would give other shares.", "zero_of_the_shifts": "The blank only adds HfO₂ to HfO₂, which should shift nothing, yet its vacuum step lies 0.41 ± 0.05 V from that of the stack with no layer, for an unknown cause. So the zero of these shifts is unsure by about that much, and those from the blank were mostly more negative than the measured ones. This layer's mean shift is negative from the blank and positive from the stack with no layer, so the calculation doesn't show which way it moves a threshold.", "threshold_shift_of_all_cells_V": {"mean": -0.111, "standard_error": 0.075, "cells": 128, "mean_from_the_stack_with_no_layer": 0.299}, "r2SCAN": {"vacuum_step_hafnia_less_silica_eV": -1.623, "slab_gap_eV": 3.598, "highest_filled_state_shares": {"O": 0.94, "Si": 0.02, "Hf": 0.01, "Sc": 0.02, "Ta": 0.01}, "lowest_empty_state_shares": {"O": 0.36, "Si": 0.0, "Hf": 0.07, "Sc": 0.02, "Ta": 0.54}, "threshold_shift_V": 0.073, "largest_force_left_eV_per_angstrom": 0.108, "dopants": {"Sc": {"effective_coordination_number": 4.69, "oxygen_bond_angstrom": 2.067, "share_of_its_oxygens_on_Si": 0.26, "share_of_its_oxygens_on_Hf": 0.43}, "Ta": {"effective_coordination_number": 5.37, "oxygen_bond_angstrom": 1.964, "share_of_its_oxygens_on_Si": 0.14, "share_of_its_oxygens_on_Hf": 0.61}}, "Si_O_Si_bridges": 43, "oxygens_on_one_Si": 10, "O_O_bonds": 0}, "structure_from_the_learned_potentials": {"cell_angstrom": [10.5, 10.5, 31.0], "elements": "O Si Si O O O Si O O O O Si O Si Si O Si Si O O O Si Si O O O O O O O O O Si O O O Si Si O O O Si O O O O Si O Si O Si O O O O Si O O Si Si O O Si Si O O Si O Si O O O Hf O O Hf O O Hf O O O Hf Hf Hf O O Hf O O Hf O O Hf O O O Hf O O O O O O Hf Hf O O O O O O O O O O O Hf Hf O O O O O O Hf Hf O O Hf O O Hf Hf Hf O O O O Hf O Hf Hf Hf Sc O Ta Ta O Sc O Sc O Ta O Ta Sc O O O O O O O O Ta O O Sc O O Sc O O O O O Ta O O", "tags": "110111100111101011111011101101111001010000000011000001100111110010010000122122112221122122111222111111122111211212221221112122122211222221111221111111111111111111111111111111111111", "positions_angstrom": [[4.123, 3.283, 12.061], [1.692, 8.043, 9.726], [0.545, 3.571, 9.084], [9.754, 9.622, 19.432], [1.575, 2.702, 9.91], [9.453, 9.829, 13.609], [1.2, 1.649, 11.093], [4.433, 6.752, 5.497], [5.133, 9.379, 5.993], [8.774, 9.534, 10.995], [4.84, 5.478, 9.756], [8.626, 4.896, 10.695], [2.363, 9.784, 13.406], [8.955, 9.348, 7.133], [10.182, 9.684, 15.03], [5.259, 4.156, 5.553], [1.08, 6.501, 12.063], [8.403, 9.161, 12.537], [6.978, 9.811, 12.951], [5.076, 1.795, 10.165], [10.025, 4.204, 10.217], [8.358, 6.497, 8.387], [5.6, 9.884, 12.144], [1.591, 5.05, 11.687], [4.297, 5.212, 14.435], [4.256, 7.725, 7.934], [8.72, 6.384, 9.958], [0.218, 6.386, 13.476], [6.817, 6.023, 8.311], [4.923, 0.79, 12.565], [0.661, 8.391, 15.093], [8.278, 7.601, 12.809], [6.05, 0.634, 9.602], [9.848, 2.943, 8.109], [9.446, 10.3, 8.347], [7.512, 9.103, 21.101], [4.066, 5.213, 5.931], [2.959, 8.765, 12.322], [5.896, 3.523, 7.963], [5.955, 1.586, 6.038], [10.474, 4.151, 5.82], [6.244, 3.152, 6.417], [1.408, 8.662, 8.17], [2.59, 8.597, 5.93], [10.284, 9.016, 6.208], [8.441, 7.936, 7.707], [4.174, 1.793, 11.525], [10.423, 0.87, 10.467], [6.064, 0.06, 6.651], [7.864, 3.404, 6.231], [1.165, 8.214, 6.637], [2.559, 4.74, 5.483], [1.379, 4.453, 7.986], [7.647, 1.022, 9.685], [2.523, 9.031, 10.725], [1.242, 4.994, 6.435], [0.971, 6.608, 6.466], [2.524, 6.662, 9.5], [0.322, 6.804, 15.067], [9.061, 0.197, 9.882], [5.873, 9.831, 10.547], [7.249, 4.208, 10.088], [9.262, 3.897, 6.895], [3.867, 6.323, 8.724], [2.703, 1.101, 11.326], [5.434, 0.229, 8.151], [4.122, 8.143, 6.336], [0.562, 7.457, 10.82], [6.134, 4.733, 9.024], [9.126, 5.378, 7.537], [7.634, 10.082, 6.494], [3.843, 5.244, 7.53], [1.94, 10.408, 21.39], [5.611, 7.649, 23.7], [5.61, 10.373, 23.507], [4.623, 6.843, 15.743], [9.11, 7.649, 23.699], [7.362, 5.163, 25.461], [6.886, 7.395, 19.894], [5.219, 8.631, 20.081], [9.113, 10.372, 23.507], [0.36, 2.722, 25.512], [9.111, 3.87, 25.088], [9.11, 5.381, 21.406], [1.871, 5.001, 17.714], [3.86, 5.164, 25.462], [9.109, 2.398, 23.699], [5.807, 10.354, 20.937], [3.86, 7.972, 25.514], [7.36, 2.721, 25.517], [9.162, 10.342, 21.375], [0.3, 9.015, 21.702], [7.42, 4.332, 16.327], [9.112, 9.119, 25.09], [0.361, 7.971, 25.513], [0.362, 10.414, 25.464], [0.457, 6.367, 21.81], [2.148, 5.136, 21.204], [2.889, 1.525, 14.973], [7.114, 0.703, 19.363], [0.056, 4.008, 18.052], [4.458, 7.636, 17.573], [7.275, 6.394, 21.799], [0.36, 5.164, 25.462], [2.111, 3.869, 25.088], [0.403, 7.856, 20.111], [5.732, 5.562, 19.825], [3.836, 0.724, 21.668], [7.36, 10.412, 25.464], [9.106, 6.843, 19.979], [3.814, 6.133, 21.822], [9.112, 5.123, 23.504], [2.509, 7.191, 12.6], [2.112, 10.372, 23.507], [5.611, 5.123, 23.506], [5.611, 2.398, 23.701], [0.403, 1.019, 21.959], [5.611, 3.87, 25.088], [7.36, 6.534, 23.988], [4.876, 2.957, 18.376], [7.623, 3.93, 21.559], [4.005, 5.098, 16.921], [2.111, 2.398, 23.699], [7.421, 1.028, 21.887], [3.861, 2.722, 25.514], [3.86, 1.283, 23.99], [5.421, 4.674, 21.521], [7.361, 7.971, 25.516], [2.11, 5.123, 23.505], [2.111, 9.119, 25.089], [0.068, 3.979, 20.824], [1.65, 6.282, 19.443], [0.36, 6.533, 23.987], [5.612, 9.12, 25.09], [0.359, 1.283, 23.989], [2.11, 7.65, 23.697], [3.861, 10.413, 25.465], [3.668, 8.369, 15.041], [3.596, 3.667, 21.481], [3.699, 9.228, 18.39], [5.646, 2.574, 20.798], [7.36, 1.284, 23.99], [3.86, 6.534, 23.988], [3.752, 2.314, 19.91], [3.285, 4.88, 12.629], [2.216, 9.002, 19.899], [1.096, 2.275, 14.408], [7.525, 2.478, 20.339], [0.674, 2.071, 12.593], [8.099, 6.035, 13.843], [7.464, 8.932, 18.182], [6.203, 4.643, 17.873], [0.728, 0.407, 15.214], [3.706, 3.613, 15.523], [2.246, 3.292, 16.709], [0.372, 2.637, 19.397], [7.839, 7.557, 16.66], [7.174, 6.438, 18.074], [6.542, 7.042, 15.246], [4.544, 0.467, 19.197], [9.272, 6.59, 15.524], [9.958, 1.494, 18.041], [1.825, 1.359, 19.809], [2.243, 3.792, 14.093], [7.621, 1.257, 16.898], [2.81, 10.039, 15.43], [2.121, 9.498, 17.106], [7.748, 3.467, 18.776], [8.822, 3.122, 16.829], [1.326, 6.064, 16.086], [9.16, 9.5, 16.319], [5.578, 1.359, 17.335], [5.193, 2.602, 15.783], [10.121, 2.978, 15.228], [8.46, 4.914, 12.289], [4.58, 8.666, 12.423], [2.238, 3.776, 19.429], [8.576, 10.477, 17.974], [9.326, 1.774, 20.375], [4.378, 10.413, 16.595]]}, "structure_after_r2SCAN": {"cell_angstrom": [10.5, 10.5, 31.0], "elements": "O Si Si O O O Si O O O O Si O Si Si O Si Si O O O Si Si O O O O O O O O O Si O O O Si Si O O O Si O O O O Si O Si O Si O O O O Si O O Si Si O O Si Si O O Si O Si O O O Hf O O Hf O O Hf O O O Hf Hf Hf O O Hf O O Hf O O Hf O O O Hf O O O O O O Hf Hf O O O O O O O O O O O Hf Hf O O O O O O Hf Hf O O Hf O O Hf Hf Hf O O O O Hf O Hf Hf Hf Sc O Ta Ta O Sc O Sc O Ta O Ta Sc O O O O O O O O Ta O O Sc O O Sc O O O O O Ta O O", "tags": "110111100111101011111011101101111001010000000011000001100111110010010000122122112221122122111222111111122111211212221221112122122211222221111221111111111111111111111111111111111111", "positions_angstrom": [[4.372, 3.235, 12.139], [1.705, 8.063, 9.671], [0.545, 3.571, 9.084], [10.108, 9.965, 18.935], [1.602, 2.63, 9.771], [9.579, 10.064, 13.294], [1.3, 1.619, 10.994], [4.433, 6.752, 5.497], [5.133, 9.379, 5.993], [8.779, 9.442, 10.874], [4.815, 5.458, 9.793], [8.632, 4.883, 10.691], [2.494, 9.886, 13.133], [8.955, 9.348, 7.133], [10.444, 9.908, 14.626], [5.259, 4.156, 5.553], [1.19, 6.47, 11.903], [8.531, 9.108, 12.451], [7.056, 9.655, 12.889], [5.198, 1.806, 10.172], [10.042, 4.183, 10.234], [8.358, 6.497, 8.387], [5.714, 9.788, 12.042], [1.781, 5.088, 11.388], [4.561, 5.436, 13.928], [4.256, 7.725, 7.934], [8.728, 6.368, 9.954], [0.372, 6.284, 13.302], [6.817, 6.023, 8.311], [5.011, 0.667, 12.525], [0.825, 8.556, 14.629], [8.59, 7.602, 12.915], [6.139, 0.65, 9.565], [9.848, 2.943, 8.109], [9.446, 10.3, 8.347], [7.872, 9.455, 20.617], [4.066, 5.213, 5.931], [3.061, 8.771, 12.136], [5.896, 3.523, 7.963], [5.955, 1.586, 6.038], [10.474, 4.151, 5.82], [6.244, 3.152, 6.417], [1.408, 8.662, 8.17], [2.59, 8.597, 5.93], [10.284, 9.016, 6.208], [8.441, 7.936, 7.707], [4.312, 1.764, 11.534], [10.507, 0.777, 10.483], [6.064, 0.06, 6.651], [7.864, 3.404, 6.231], [1.165, 8.214, 6.637], [2.559, 4.74, 5.483], [1.379, 4.453, 7.986], [7.726, 1.061, 9.678], [2.583, 9.075, 10.58], [1.242, 4.994, 6.435], [0.971, 6.608, 6.466], [2.526, 6.675, 9.46], [0.526, 6.972, 14.777], [9.111, 0.181, 9.878], [6.005, 9.817, 10.46], [7.244, 4.21, 10.083], [9.262, 3.897, 6.895], [3.867, 6.323, 8.724], [2.829, 1.16, 11.24], [5.434, 0.229, 8.151], [4.122, 8.143, 6.336], [0.588, 7.485, 10.75], [6.134, 4.733, 9.024], [9.126, 5.378, 7.537], [7.634, 10.082, 6.494], [3.843, 5.244, 7.53], [2.31, 10.753, 20.857], [5.985, 8.017, 23.154], [5.984, 10.74, 22.961], [4.811, 7.062, 15.273], [9.484, 8.016, 23.153], [7.736, 5.53, 24.915], [7.247, 7.735, 19.4], [5.574, 8.956, 19.605], [9.487, 10.74, 22.961], [0.734, 3.09, 24.965], [9.484, 4.238, 24.542], [9.504, 5.74, 20.869], [2.237, 5.262, 17.26], [4.234, 5.531, 24.916], [9.483, 2.766, 23.153], [6.156, 10.681, 20.456], [4.234, 8.339, 24.968], [7.734, 3.089, 24.971], [9.517, 10.687, 20.848], [0.662, 9.38, 21.182], [7.732, 4.651, 15.697], [9.486, 9.487, 24.544], [0.735, 8.339, 24.967], [0.735, 10.781, 24.918], [0.843, 6.737, 21.282], [2.532, 5.484, 20.692], [3.179, 1.768, 14.569], [7.484, 1.034, 18.869], [0.396, 4.298, 17.613], [4.792, 7.846, 17.131], [7.631, 6.74, 21.259], [0.734, 5.531, 24.916], [2.485, 4.237, 24.542], [0.794, 8.201, 19.602], [6.03, 5.894, 19.278], [4.198, 1.094, 21.165], [7.734, 10.78, 24.918], [9.494, 7.21, 19.477], [4.185, 6.498, 21.286], [9.486, 5.49, 22.958], [2.584, 7.221, 12.448], [2.485, 10.739, 22.961], [5.985, 5.491, 22.96], [5.985, 2.766, 23.155], [0.785, 1.398, 21.402], [5.985, 4.237, 24.542], [7.734, 6.902, 23.442], [5.211, 3.27, 17.86], [8.011, 4.305, 20.982], [4.298, 5.308, 16.427], [2.485, 2.765, 23.153], [7.771, 1.396, 21.355], [4.235, 3.09, 24.968], [4.234, 1.65, 23.444], [5.786, 5.027, 20.982], [7.735, 8.338, 24.97], [2.484, 5.49, 22.959], [2.485, 9.486, 24.543], [0.434, 4.323, 20.335], [2.025, 6.593, 18.936], [0.734, 6.901, 23.441], [5.986, 9.487, 24.544], [0.733, 1.651, 23.443], [2.484, 8.017, 23.151], [4.234, 10.781, 24.919], [4.011, 8.698, 14.663], [3.97, 4.019, 20.966], [4.097, 9.492, 17.92], [6.001, 2.935, 20.281], [7.734, 1.651, 23.444], [4.234, 6.902, 23.442], [4.12, 2.638, 19.399], [3.584, 4.998, 12.127], [2.609, 9.316, 19.426], [1.35, 2.576, 14.166], [7.854, 2.832, 19.811], [0.803, 2.223, 12.424], [8.255, 5.903, 13.918], [7.748, 9.248, 17.766], [6.511, 5.025, 17.332], [0.978, 0.638, 14.864], [4.006, 3.826, 14.996], [2.506, 3.532, 16.196], [0.729, 2.941, 18.93], [8.091, 7.914, 16.238], [7.614, 6.71, 17.649], [6.738, 7.146, 14.975], [4.922, 0.778, 18.729], [9.565, 6.754, 15.432], [10.259, 1.805, 17.57], [2.199, 1.655, 19.251], [2.456, 4.059, 13.688], [7.951, 1.549, 16.382], [3.08, 10.311, 15.041], [2.43, 9.704, 16.695], [8.002, 3.792, 18.211], [9.091, 3.4, 16.4], [1.703, 6.386, 15.709], [9.456, 9.739, 15.94], [5.905, 1.658, 16.827], [5.522, 2.851, 15.258], [10.363, 3.351, 14.885], [8.456, 4.886, 12.272], [4.676, 8.556, 12.163], [2.592, 4.069, 18.953], [8.889, 10.798, 17.516], [9.658, 2.142, 19.88], [4.691, 10.677, 16.199]]}, "run_times": ["melt and quench of 2 cells with the learned potential PET-MAD, 64 runs (180 atoms): 2,666 to 7,675 s each on 4 vCPUs (AMD EPYC, Intel Xeon).", "r²SCAN relaxation, 128 runs (180 atoms): 144 to 955 s each on 16 vCPUs (AMD EPYC, Intel Xeon).", "HSE06 single point, 4 runs (180 atoms): 532 to 933 s each on 16 vCPUs (AMD EPYC)."]}